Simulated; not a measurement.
{"series": "V on C's site in different crystals, at a charge of +3, as a scatterer of heat", "what_changes": "the host, in order of its own conductivity", "about": "These values are gathered from the members' own records, and the series may have further members that aren't given here. A pair of members is compared in the methods that have both. The methods disagree on it if two put it in opposite orders, each by more than any stated margin, and it's otherwise too close to tell if one is within that margin. Signs are counted likewise. A percentage is null where the mean size is within the margin. Agreement between methods doesn't show that they're right.", "quantities": [{"quantity": "the thermal resistivity that 1e20 defects per cm³ add at 300 K, in m K/kW", "methods_and_checks": ["Each value is from VASP's force constants in that method, our T-matrix for one defect, and phono3py's Boltzmann equation, with our own sum over the three lowest branches. HSE06 and PBEsol take part of their force constants from r²SCAN, so the three aren't independent. Scattering by free carriers is left out, and for dopants that give them the measured added resistivity is typically four times r²SCAN's. For other impurities r²SCAN's is typically off by a factor of 1.6, either way. Both missed our pass mark of 1.5. Defects nearly always lower the conductivity, so the tally of signs says little here."], "members": [{"member": "4H-SiC", "note": "It's at 2a (0, 0, 0.1874). In r²SCAN the guest has moved 1.6 Å off the site of the C that it replaces, so it isn't a plain substitution, and is more like an interstitial beside a vacancy.", "r²SCAN": 4.88, "HSE06": 4.81, "PBEsol": 5.69}, {"member": "3C-SiC", "note": "In r²SCAN the guest has moved 1.6 Å off the site of the C that it replaces, so it isn't a plain substitution, and is more like an interstitial beside a vacancy.", "r²SCAN": 4.44, "HSE06": 4.48, "PBEsol": 5.25}], "agreement": {"all methods": {"on_each_member's_sign": {"agree": 2, "disagree": 0}, "on_each_pair's_order": {"agree": 1, "disagree": 0}}, "HSE06 against r²SCAN": {"on_each_member's_sign": {"agree": 2, "disagree": 0}, "on_each_pair's_order": {"agree": 1, "disagree": 0}, "mean_difference": -0.015, "mean_absolute_difference_as_percent_of_the_mean_size": 1.2, "mean_absolute_difference_in_changes_between_members_as_percent_of_their_mean_size": 25.0}, "PBEsol against r²SCAN": {"on_each_member's_sign": {"agree": 2, "disagree": 0}, "on_each_pair's_order": {"agree": 1, "disagree": 0}, "mean_difference": 0.81, "mean_absolute_difference_as_percent_of_the_mean_size": 17.4, "mean_absolute_difference_in_changes_between_members_as_percent_of_their_mean_size": 0.0}}}, {"quantity": "the fall in the conductivity, as a mean over directions, at 300 K with 1e20 defects per cm³, in per cent", "methods_and_checks": ["Each value is from VASP's force constants in that method, our T-matrix for one defect, and phono3py's Boltzmann equation, with our own sum over the three lowest branches. HSE06 and PBEsol take part of their force constants from r²SCAN, so the three aren't independent. Scattering by free carriers is left out, and for dopants that give them the measured added resistivity is typically four times r²SCAN's. For other impurities r²SCAN's is typically off by a factor of 1.6, either way. Both missed our pass mark of 1.5. Defects nearly always lower the conductivity, so the tally of signs says little here."], "members": [{"member": "4H-SiC", "note": "It's at 2a (0, 0, 0.1874). In r²SCAN the guest has moved 1.6 Å off the site of the C that it replaces, so it isn't a plain substitution, and is more like an interstitial beside a vacancy.", "r²SCAN": 66.8, "HSE06": 68.6, "PBEsol": 70.2}, {"member": "3C-SiC", "note": "In r²SCAN the guest has moved 1.6 Å off the site of the C that it replaces, so it isn't a plain substitution, and is more like an interstitial beside a vacancy.", "r²SCAN": 67.9, "HSE06": 69.8, "PBEsol": 70.8}], "agreement": {"margin": 1.0, "all methods": {"on_each_member's_sign": {"agree": 2, "disagree": 0}, "on_each_pair's_order": {"agree": 0, "disagree": 0, "too_close_to_tell": 1}}, "HSE06 against r²SCAN": {"on_each_member's_sign": {"agree": 2, "disagree": 0}, "on_each_pair's_order": {"agree": 1, "disagree": 0}, "mean_difference": 1.85, "mean_absolute_difference_as_percent_of_the_mean_size": 2.7, "mean_absolute_difference_in_changes_between_members_as_percent_of_their_mean_size": 9.1}, "PBEsol against r²SCAN": {"on_each_member's_sign": {"agree": 2, "disagree": 0}, "on_each_pair's_order": {"agree": 0, "disagree": 0, "too_close_to_tell": 1}, "mean_difference": 3.15, "mean_absolute_difference_as_percent_of_the_mean_size": 4.7, "mean_absolute_difference_in_changes_between_members_as_percent_of_their_mean_size": 45.5}}}, {"quantity": "the guest's mean stiffness against being moved alone, as a change in per cent from that of the atom that it replaces", "methods_and_checks": ["Each value is from VASP's force constants in that method, our T-matrix for one defect, and phono3py's Boltzmann equation, with our own sum over the three lowest branches. HSE06 and PBEsol take part of their force constants from r²SCAN, so the three aren't independent. Scattering by free carriers is left out, and for dopants that give them the measured added resistivity is typically four times r²SCAN's. For other impurities r²SCAN's is typically off by a factor of 1.6, either way. Both missed our pass mark of 1.5."], "members": [{"member": "4H-SiC", "note": "It's at 2a (0, 0, 0.1874). In r²SCAN the guest has moved 1.6 Å off the site of the C that it replaces, so it isn't a plain substitution, and is more like an interstitial beside a vacancy.", "r²SCAN": 15.0, "HSE06": 13.0, "PBEsol": 18.0}, {"member": "3C-SiC", "note": "In r²SCAN the guest has moved 1.6 Å off the site of the C that it replaces, so it isn't a plain substitution, and is more like an interstitial beside a vacancy.", "r²SCAN": 16.0, "HSE06": 15.0, "PBEsol": 20.0}], "agreement": {"margin": 2.0, "all methods": {"on_each_member's_sign": {"agree": 2, "disagree": 0}, "on_each_pair's_order": {"agree": 0, "disagree": 0, "too_close_to_tell": 1}}, "HSE06 against r²SCAN": {"on_each_member's_sign": {"agree": 2, "disagree": 0}, "on_each_pair's_order": {"agree": 0, "disagree": 0, "too_close_to_tell": 1}, "mean_difference": -1.5, "mean_absolute_difference_as_percent_of_the_mean_size": 9.7, "mean_absolute_difference_in_changes_between_members_as_percent_of_their_mean_size": null}, "PBEsol against r²SCAN": {"on_each_member's_sign": {"agree": 2, "disagree": 0}, "on_each_pair's_order": {"agree": 0, "disagree": 0, "too_close_to_tell": 1}, "mean_difference": 3.5, "mean_absolute_difference_as_percent_of_the_mean_size": 22.6, "mean_absolute_difference_in_changes_between_members_as_percent_of_their_mean_size": null}}}]}